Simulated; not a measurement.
{"formula": "WN", "space_group": "Cm", "property": "orbital make-up of the electronic states", "method": {"name": "r²SCAN, with Löwdin's projections of the states", "program": "our DFT code", "known_error": "In our tests on 61 crystals, our DFT code and VASP agreed within 0.05 eV on a centre and 1 point on a share nine times in ten, but another choice of orbitals often changes a share by 10 to 60% of itself, and typically moves a centre by 0.1 eV, or by 0.3 for an early metal's d and 0.7 for a metal's p."}, "notes": ["Our DFT code projects the states on free atoms' orbitals, made orthogonal by Löwdin's method, and our own script averages over energy, so counts and shares are approximate.", "A shell's centre is the mean energy of the middle 80% of its filled states, over all its element's atoms, and its marks are the means around their 10% and 90% points. Its count includes its share of the bonds, so a formally empty shell has one too.", "What a shell has below the lowest energy that is counted, as in the 2s bands of N, O and F, is left out, so its count can be short.", "Energies are from the Fermi level, and states are counted down to −12 eV. A shell may have gaps between its marks, so its centre is a mean and needn't be a level. Weight in a distant band can pull a mark far out, and the centre too.", "Densities of states are of both spins, and are converged to about 5%, except beside narrow peaks and in dips. Those at the Fermi level are averaged over about 0.1 eV, so beside a steep edge they take in its tail.", "The rest of the states lies in shells that aren't named, such as most elements' outer s, or in no orbital, as between the atoms. Most metals' empty p shells aren't projected on, so their neighbours' counts and shares take in part of that weight.", "These states are calculated without spin–orbit coupling, which would split W 5d."], "values": {"filled_shells": {"W 5d": {"electrons_per_atom": 4.2, "centre_eV": -3.84, "lower_mark_eV": -7.7, "upper_mark_eV": -0.9}, "N 2p": {"electrons_per_atom": 4.1, "centre_eV": -5.65, "lower_mark_eV": -8.1, "upper_mark_eV": -2.7}}, "states_at_the_fermi_level_per_eV_per_atom": 0.1, "mean_states_per_eV_per_atom_in_ranges_from_the_fermi_level": {"−1.5 to 0 eV": 0.34, "−0.3 to 0 eV": 0.11, "0 to 0.3 eV": 0.11, "0 to 1.5 eV": 0.19}, "shares_at_the_fermi_level_percent": {"W 5d": 72, "N 2p": 19, "the rest": 9}, "states_at_the_fermi_level_per_eV_per_atom_of_its_element": {"W 5d": 0.15, "N 2p": 0.039}}, "structure": {"cell": {"a": 7.153, "b": 2.914, "c": 4.268, "beta": 101.79}, "sites": [["W", "2a", 0, 0, 0], ["W", "2a", 0.3475, 0, 0.4525], ["N", "2a", 0.0587, 0, 0.5245], ["N", "2a", 0.7272, 0, 0.1075]], "relaxed_in": "r²SCAN", "starting_structure": "a calculated one from the Open Quantum Materials Database"}, "ground_state": {"method": "r²SCAN", "program": "our DFT code", "energy_above_hull_meV_per_atom": 31, "magnetic_order": "none"}, "notes_on_the_results": {"notes": ["Within 1.5 eV of the Fermi level the density of states, per eV and atom and averaged over about 0.1 eV, is highest (0.62) at −0.80 eV. It stays above half of that from −1.18 to −0.53 eV. Within 1.5 eV of the Fermi level it is lowest (0.098) at +0.05 eV.", "The remaining notes are on the crystal's structure and ground state.", "The crystal lies 31 meV per atom above another structure of this formula, one from OQMD in space group Pm-3m."]}, "run_times": {"this_property": ["Our DFT code, r²SCAN single point with density of states (4 atoms, 1,521 k-points, 9,216-point k-mesh for the density of states): 25 s on 16 vCPUs (AMD EPYC)."]}}